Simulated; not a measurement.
{"formula": "CoSb", "space_group": "P6_3/mmc", "property": "orbital make-up of the electronic states", "method": {"name": "r²SCAN, with Löwdin's projections of the states", "program": "our DFT code", "known_error": "In our tests on 61 crystals, our DFT code and VASP agreed within 0.05 eV on a centre and 1 point on a share nine times in ten, but another choice of orbitals often changes a share by 10 to 60% of itself, and typically moves a centre by 0.1 eV, or by 0.3 for an early metal's d and 0.7 for a metal's p."}, "notes": ["Our DFT code projects the states on free atoms' orbitals, made orthogonal by Löwdin's method, and our own script averages over energy, so counts and shares are approximate.", "A shell's centre is the mean energy of the middle 80% of its filled states, over all its element's atoms, and its marks are the means around their 10% and 90% points. Its count includes its share of the bonds, so a formally empty shell has one too.", "Energies are from the Fermi level, and states are counted down to −12 eV, or −17 for Sb 5s and Sb 5p. A shell may have gaps between its marks, so its centre is a mean and needn't be a level. Weight in a distant band can pull a mark far out, and the centre too.", "Densities of states are of both spins, and are converged to about 5%, except beside narrow peaks and in dips. Those at the Fermi level are averaged over about 0.1 eV, so beside a steep edge they take in its tail.", "The rest of the states lies in shells that aren't named, such as most elements' outer s, or in no orbital, as between the atoms. Most metals' empty p shells aren't projected on, so their neighbours' counts and shares take in part of that weight.", "These states are calculated without spin–orbit coupling, which would split Sb 5p.", "The remaining notes are on the crystal's structure and ground state.", "r²SCAN puts the magnetic metals Cr, Fe and Co too low in energy beside many of their compounds, so one that has been made can seem unstable, most of all where that element is among its competing phases.", "r²SCAN can give a metal moments that are too large, or that the real one lacks, and can choose the wrong order."], "caution": "The crystal's structure or ground state is in some doubt; see the notes after the results.", "values": {"filled_shells": {"Co 3d": {"electrons_per_atom": 8.0, "centre_eV": -1.75, "lower_mark_eV": -3.7, "upper_mark_eV": -0.6}, "Sb 5s": {"electrons_per_atom": 1.7, "centre_eV": -9.93, "lower_mark_eV": -11.9, "upper_mark_eV": -5.5}, "Sb 5p": {"electrons_per_atom": 3.4, "centre_eV": -3.93, "lower_mark_eV": -7.1, "upper_mark_eV": -1.6}}, "states_at_the_fermi_level_per_eV_per_atom": 0.49, "mean_states_per_eV_per_atom_in_ranges_from_the_fermi_level": {"−1.5 to 0 eV": 1.45, "−0.3 to 0 eV": 0.53, "0 to 0.3 eV": 0.48, "0 to 1.5 eV": 0.52}, "shares_at_the_fermi_level_percent": {"Co 3d": 70, "Sb 5p": 23, "Sb 5s": 2, "the rest": 5}, "states_at_the_fermi_level_per_eV_per_atom_of_its_element": {"Co 3d": 0.68, "Sb 5s": 0.022, "Sb 5p": 0.23}}, "structure": {"cell": {"a": 3.871, "c": 5.158}, "sites": [["Co", "2a", 0, 0, 0], ["Sb", "2c", "1/3", "2/3", 0.25]], "relaxed_in": "r²SCAN", "starting_structure": "a measured one from the Crystallography Open Database"}, "ground_state": {"method": "r²SCAN", "program": "our DFT code", "energy_above_hull_meV_per_atom": 68, "magnetic_order": "antiferromagnetic"}, "notes_on_the_results": {"notes": ["Within 1.5 eV of the Fermi level the density of states, per eV and atom and averaged over about 0.1 eV, is highest (2.32) at −0.75 eV. It stays above half of that from −1.63 to −0.53 eV. Within 1.5 eV of the Fermi level it is lowest (0.41) at +1.05 eV.", "The remaining notes are on the crystal's structure and ground state.", "In its magnetic order, a distortion strains the crystal by up to 0.3%, which is averaged out in the structure that is given."]}, "run_times": {"this_property": ["Our DFT code, r²SCAN single point with density of states (8 atoms, 378 k-points, 2,210-point k-mesh for the density of states, spin-polarised): 35 s on 16 vCPUs (AMD EPYC)."]}}